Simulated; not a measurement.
{"formula": "Rb4RhO4", "space_group": "I4/m", "property": "relaxed structure and formation energy", "method": {"name": "r²SCAN", "program": "dft", "known_error": "On oxides and halides in our tests, it missed measured formation enthalpies by 0.07 eV per atom and volumes by 1% on average. Its competing phases and elements may have used any of our builds. Put on one zero, their energies agreed within 0.13 meV per atom in nine of ten, but about one magnetic run in fifty ended in another state."}, "notes": ["A learned potential took the relaxation's first steps, and DFT finished it. No distortion of lower symmetry was looked for, except any that an order of spins or orbitals brings, so the crystal may be unstable against one.", "The hull is built from a list of measured and predicted phases of these elements, in the same method. Most of those were relaxed by a learned potential and then loosely by DFT, which in a few left the potential's cell as it was.", "In our tests the cohesive energies of 22 transition metals missed by 0.4 eV per atom on average, and a compound carries its elements' errors in proportion.", "The formation energy is relative to bcc Rb, fcc Rh and O₂ molecules.", "Its gap is called direct or indirect in the zone of the magnetic cell, which is twice as large as the crystal's primitive cell and folds its bands.", "The calculation leaves out spin–orbit coupling, which is strong on Rh, and can change or remove the moments, and with them the order and any gap.", "r²SCAN can choose the wrong magnetic order, or give one to a crystal that really has none."], "caution": "Some of these results are doubtful; see the notes after them.", "values": {"formation_energy_eV_per_atom": -1.269, "energy_above_hull_meV_per_atom": 0, "cohesive_energy_eV_per_atom": 3.47, "band_gap_eV": 1.35, "gap_is_direct": true, "least_direct_gap_eV": 1.35, "density_g_per_cm3": 3.98, "volume_Å3_per_atom": 23.59, "magnetic_order": "antiferromagnetic", "kind_of_order_is_decided_in_this_method": true, "net_moment_μB_per_formula_unit": 0.0, "dimensions_of_bonding": 3, "is_polar": false, "nearest_neighbours_Å": {"Rh–O": 1.92, "Rb–O": 2.85}, "neighbours": {"Rb": "5 O (3 at 2.85 and 2 at 2.86 Å)", "Rh": "4 O at 1.92 Å [RhO₄ square]", "O": "1 Rh at 1.92 Å and 5 Rb (3 at 2.85 and 2 at 2.86 Å)"}, "shortest_distances_of_other_pairs_Å": {"Rb–Rh": 3.44, "Rb–Rb": 3.72}, "lowest_mixture_of_other_formulas": [{"formula": "Rb3RhO3", "space_group": "Cmcm", "share_of_atoms": 0.778, "formation_energy_eV_per_atom": -1.224, "structure_is_from": "Alexandria"}, {"formula": "Rb2O2", "space_group": "Immm", "share_of_atoms": 0.222, "formation_energy_eV_per_atom": -1.125, "structure_is_from": "the Materials Project"}], "energy_above_that_mixture_meV_per_atom": -67}, "structure": {"cell": {"a": 10.026, "c": 4.225}, "sites": [["Rb", "8h", 0.2474, 0.4027, 0], ["Rh", "2a", 0, 0, 0], ["O", "8h", 0.0769, 0.1751, 0]], "relaxed_in": "r²SCAN", "before_relaxation": {"source": "a calculated one, made by putting other elements into a structure from the Materials Project or the Crystallography Open Database and relaxing it with the learned potential PET-OMat", "space_group": "I4/m", "cell": {"a": 10.094, "c": 4.319}, "sites": [["Rb", "8h", 0.2492, 0.4043, 0], ["Rh", "2a", 0, 0, 0], ["O", "8h", 0.0762, 0.1761, 0]]}}, "notes_on_the_results": {"notes": ["Another structure of this formula, one from Alexandria in space group I4/m too, lies 1 meV per atom below the crystal, which counts as a tie, and its volume is about 11% smaller.", "Without a U, the gap in r²SCAN of a compound with moments on an open d shell can be several times too narrow."]}, "run_times": {"relaxation_and_ground_state": ["r²SCAN single point, 8 runs: from 4 s (9 atoms, 48 k-points, light settings) to 19 s (9 atoms, 192 k-points, spin-polarised) on 4 vCPUs (Intel Xeon), summing to 1.7 min.", "r²SCAN single point, 2 runs (18 atoms, spin-polarised): 10 s (48 k-points, light settings) and 24 s (96 k-points) on 16 vCPUs (Intel Xeon).", "r²SCAN relaxation (9 atoms, 48 k-points, spin-polarised, 5 steps): 18 s on 4 vCPUs (Intel Xeon).", "r²SCAN single point with band energies, 2 runs (18 atoms, 96 k-points, spin-polarised): 38 s (bands at 67 k-points) and 43 s (bands at 104 k-points) on 16 vCPUs (Intel Xeon).", "Together these used 39 vCPU-minutes."]}}